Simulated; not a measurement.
{"formula": "LiTi2(PO4)3", "space_group": "R-3c", "property": "electronic permittivity and Born charges", "method": {"name": "HSE06 perturbation theory, with the ions held, on the structure from r²SCAN", "program": "dft", "known_error": "In our tests of HSE06 on 19 crystals without moments, the electronic permittivity was typically 2% from the measured one, and at worst 35% too low."}, "notes": ["The indices and the reflectance, at normal incidence, hold well below the gap and above the vibrations, and the polarisability is by Clausius and Mossotti's relation. A single permittivity is a mean over directions, and the single index and the reflectance follow from the mean electronic permittivity. The principal indices are listed lowest first, and the birefringence is their spread.", "Tensors have x along a and y in the plane of a and b, and a Born tensor is that of the atom at its site's listed position, with a row for each direction of the field. An element's sites are numbered in the structure's order.", "The structure's stability wasn't tested in HSE06.", "The remaining notes are on the crystal's structure and ground state.", "The gap in r²SCAN is typically 20 to 30% too narrow, by our tests."], "values": {"electronic_permittivity": 3.29, "refractive_index": 1.81, "principal_refractive_indices": [1.797, 1.822, 1.822], "birefringence": 0.025, "reflectance_below_the_gap": 0.084, "electronic_polarisability_Å3_per_formula_unit": 22.6, "electronic_permittivity_tensor": [[3.32, 0, 0], [0, 3.32, 0], [0, 0, 3.23]], "born_charges_e": [{"site": "Li", "mean": 1.24, "tensor": [[1.07, 0.07, 0], [-0.07, 1.07, 0], [0, 0, 1.56]]}, {"site": "Ti", "mean": 5.84, "tensor": [[5.87, 0.16, 0], [-0.16, 5.87, 0], [0, 0, 5.77]]}, {"site": "P", "mean": 4.59, "tensor": [[5.24, 0, 0], [0, 4.44, 0.1], [0, -1.36, 4.1]]}, {"site": "O1", "mean": -2.2, "tensor": [[-1.59, 0.82, 0.78], [0.91, -2.54, -1.42], [0.64, -1.39, -2.46]]}, {"site": "O2", "mean": -2.25, "tensor": [[-1.51, 0.82, 0.28], [0.98, -3.47, -0.72], [0.57, -1.07, -1.77]]}]}, "structure": {"cell": {"a": 8.546, "c": 20.785}, "sites": [["Li", "6b", 0, 0, 0], ["Ti", "12c", 0, 0, 0.1409], ["P", "18e", 0.2909, 0, 0.25], ["O", "36f", 0.0009, 0.1878, 0.1899], ["O", "36f", 0.0233, 0.1879, 0.9203]], "relaxed_in": "r²SCAN", "starting_structure": "a measured one from the Crystallography Open Database"}, "ground_state": {"method": "r²SCAN", "program": "dft", "energy_above_hull_meV_per_atom": 0, "magnetic_order": "none"}, "run_times": {"this_property": ["HSE06 single point (36 atoms, 2×2×2 k-mesh): 17 s on 16 vCPUs (AMD EPYC).", "HSE06 DFPT permittivity and Born charges with their ground state (36 atoms, 2×2×2 k-mesh, further k-points of its own for the field's response): 69 s on 16 vCPUs (AMD EPYC).", "Together these used 23 vCPU-minutes."]}}